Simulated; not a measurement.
{"formula": "LaLuO3", "space_group": "Pnma", "property": "point defect", "of": {"defect": "interstitial H"}, "method": {"name": "r²SCAN supercell at one k-point, searched from several starting structures in PBEsol, corrected for its size, and set against HSE06's band edges", "program": "VASP 6.6.1, with our DFT code for the band edges and the permittivity, and pydefect 0.10.1 for the correction", "known_error": "Hydrogen's levels were 0.07 eV from measured ones on average in eight semiconductors, though in wide gaps it came out deep where a shallow state is also seen; formation energies were 0.5 eV off for Schottky and Frenkel pairs, nearly all in halides, and a like calculation of neutral oxygen vacancies was 0.8 eV off."}, "notes": ["Charges from +1 to −3 were calculated, in a supercell of 80 atoms whose images lie 11.6 Å apart. There, at one mean-value k-point, away from Γ, VASP relaxed 19 defect structures with PBEsol, and then, with r²SCAN, the best at each charge that the defect held. A relaxation stops, often at its first step in the second functional, once it is predicted to gain under 4 meV more in the first or 8 meV in the second, and that gain is counted. One that runs out of steps may have up to 50 meV left. The size correction (after Kumagai and Oba) uses a static permittivity of 27 to 39 by axis.", "A charge more negative than −1 would be unusual for this defect, and isn't counted. Its last electrons may be trapped on the host's atoms beside it. Whether a charge more negative than −1 is stable isn't known, since that turns on an energy that this method can't give.", "Only its likeliest places were calculated, so a lower one may have been missed. Only the nearest neighbours are listed, so longer bonds may be left out. HSE06 often makes so wide a gap too narrow, by a few tenths of an eV or, in the widest, by over 2 eV, so levels may lie further from one edge or both than is given, and one just inside the true gap may be missed. The edges' error also passes into the formation energies of charged states, and of those with a shallow or localised carrier.", "The remaining notes are on the crystal's structure and ground state.", "The gap in r²SCAN is typically 20 to 30% too narrow, by our tests."], "caution": "Some of these results are doubtful; see the notes after them.", "values": {"host_band_gap_eV": 6.36, "stable_charges": [1, -1], "further_charges_may_be_stable": true, "transition_levels": [{"charges": "+1/-1", "above_valence_band_eV": 3.58, "below_conduction_band_eV": 2.78}], "formation_energy_with_fermi_level_at_valence_band_top_eV": {"+1": -1.64, "-1": 5.52}, "formation_energy_with_fermi_level_in_mid_gap_eV": 1.54, "growth_for_these_energies": {"favours_the_defect": "most", "chemical_potentials_from_elements_at_0_K_eV": {"H": -0.71}, "in_equilibrium_with": ["H₂ gas at 1000 K and 1 bar"]}}, "structure": {"cell": {"a": 6.009, "b": 8.373, "c": 5.818}, "sites": [["La", "4c", 0.0491, 0.25, 0.4856], ["Lu", "4a", 0, 0, 0], ["O", "4c", 0.4498, 0.25, 0.62], ["O", "8d", 0.1963, 0.5637, 0.6947]], "relaxed_in": "r²SCAN", "starting_structure": "a calculated one from the Materials Project"}, "ground_state": {"method": "r²SCAN", "program": "our DFT code", "energy_above_hull_meV_per_atom": 0, "magnetic_order": "none"}, "notes_on_the_results": {"notes": ["Aligned by the mean electrostatic potential, HSE06's valence-band top lies 0.96 eV below r²SCAN's, and its conduction-band bottom 0.70 eV above r²SCAN's, whose gap is 4.70 eV with the supercell's settings. Unless it is said below, a deep level stays put while those edges move, so its depth changes by that edge's shift.", "The level (+1/−1) takes more than one electron at once (negative U), and there the charge 0 lies 1.39 eV higher.", "At a charge of +1, it has 1 O at 0.97 Å. At a charge of −1, it has 2 Lu at 2.21 to 2.28 Å, 3 O at 2.28 to 2.36 Å and 2 La at 2.37 to 2.46 Å. At a charge of −2, with one unpaired electron and 58% of the atoms' spin on one La and one Lu, it has 2 Lu at 2.16 Å, 3 O at 2.33 to 2.39 Å and 2 La at 2.44 Å, and one O atom has moved 0.9 Å away from it. At a charge of −3, it has 2 Lu at 2.10 Å, 3 O at 2.32 to 2.45 Å and 2 La at 2.41 to 2.51 Å, and one O atom has moved 1.1 Å away from it.", "The following capture's numbers are only for information, and aren't settled, since the energy of one of its two charges isn't. At a charge of −2 the defect can capture a hole from the valence-band top, which frees 5.46 eV. The atoms then move, by 3.7 amu^½ Å in mass-weighted distance, and give 0.96 eV to phonons, so the emission peaks at 4.50 eV. Of that relaxation, 0.35 eV is the correction for the cell's size, mostly for the ions' polarisation beyond it. The motion and its forces are only those within the cell. By the forces that set off that motion, the phonons' mean energy is 58 meV, and so the Huang–Rhys factor is 16. That makes the band 0.56 eV wide at half its height in the cold, and 0.62 eV at 300 K. The two states' parabolas cross 5.3 eV up, which is the classical barrier to capture without light. Any error in HSE06's gap passes into these energies.", "Much of the conduction-band bottom lies on La, whose 4f levels r²SCAN misplaces, so the defect's levels are less sure than usual.", "These numbers aren't settled, and are only for information. With the Fermi level at the valence-band top, the formation energy came out at 10.98 eV at a charge of −2 and 16.71 eV at −3. Counted from the valence-band top, the runs put the level (−1/−2) at 5.46 eV and the level (−2/−3) at 5.73 eV.", "With the Fermi level at the valence-band top, the formation energy is 3.33 eV at a charge of 0. By these runs that charge is never stable.", "H₂ is taken as no richer than at 1000 K and 1 bar, and all else is at 0 K. Steam and hydrogen's other gaseous compounds are counted only as solids at 0 K, so in a crystal that hydrogen reduces easily the true formation energy is higher. With the Fermi level less than 1.64 eV above the valence-band top, or less than 0.84 eV below the conduction-band bottom, its energy is below zero, so it would form until it had pushed the Fermi level back."]}, "run_times": {"this_property": ["Our DFT code, r²SCAN single point (20 atoms, 36 k-points): 9 s on 4 vCPUs (Intel Xeon 6975P-C).", "Our DFT code, HSE06 single point with band energies (20 atoms, 24 k-points, bands at 1 k-point): 79 s on 16 vCPUs (AMD EPYC).", "Our DFT code, r²SCAN single point with band energies (20 atoms, 64 k-points, bands at 4 k-points): 56 s on 4 vCPUs (Intel Xeon).", "Our DFT code, r²SCAN DFPT Γ-point phonons, permittivity and Born charges with their ground state (20 atoms, 36 k-points, further k-points of its own for the field's response): 2.8 min on 4 vCPUs (Intel Xeon 6975P-C).", "pydefect, finite-size charge corrections, 23 runs: 2 to 6 s each on 4 vCPUs, summing to 68 s.", "Its runs, timed or not, include those on the perfect crystal, and any on an element, but not those behind its hull of competing phases."]}}